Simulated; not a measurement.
{"formula": "BaMnSb2", "space_group": "I4/mmm", "property": "thermal expansion", "method": {"name": "harmonic phonons by finite displacements in r²SCAN+rVV10", "program": "Our DFT code for the forces and phonopy 4.13 for the interpolation, with our own scripts for the force constants and sums", "known_error": "In our tests of r²SCAN, 11 of 136 crystals with a measured structure had an imaginary mode, and in 7 crystals whose lowest mode was at 20i to 73i cm⁻¹, VASP's lay within 9 cm⁻¹ of it."}, "notes": ["The electrons are smeared by 0.15 eV, which weakens any anomaly that comes from the Fermi surface.", "The k-points can move a metal's low modes far: in our tests a denser mesh raised one by half in one metal, and made a large imaginary one real in another.", "The values leave out spin–orbit coupling.", "The remaining notes are on the crystal's structure and ground state.", "A real form can lie above another if it is made at high pressure or temperature. DFT can also misrank two forms, as r²SCAN puts rutile above anatase, and hcp Co above bcc.", "r²SCAN+rVV10 can give a metal moments that are too large, or that the real one lacks, and can choose the wrong order."], "caution": "Some of these results are doubtful; see the notes after them.", "structure": {"cell": {"a": 4.45, "c": 24.532}, "sites": [["Ba", "4e", 0, 0, 0.1131], ["Mn", "4d", 0, 0.5, 0.25], ["Sb", "4c", 0, 0.5, 0], ["Sb", "4e", 0, 0, 0.3163]], "relaxed_in": "r²SCAN+rVV10", "starting_structure": "a calculated one from the Materials Project"}, "values": {"mean_linear_expansion_at_300_K_1e-6_per_K": null}, "ground_state": {"method": "r²SCAN+rVV10", "program": "our DFT code", "energy_above_hull_meV_per_atom": 10, "magnetic_order": "antiferromagnetic"}, "notes_on_the_results": {"notes": ["No expansion was calculated, since the quasi-harmonic approximation needs every phonon to be real.", "The imaginary modes weren't calculated again with more k-points, although too few can make one where the bands are steep.", "There are imaginary modes at 2 of the 4 wavevectors that were calculated. The lowest calculated mode is 132i cm⁻¹ at Γ. It has 100% of its kinetic energy on Sb, and moves the atoms mostly perpendicular to c. Sb moves furthest. So in r²SCAN the crystal would distort at 0 K, but that functional can invent such a mode in a magnetic metal. In our test it gave a stable ferromagnet (hcp Co) a mode of about 250i cm⁻¹ in two codes, where PBEsol has a real one at 266 cm⁻¹.", "The remaining notes are on the crystal's structure and ground state.", "The crystal lies 10 meV per atom above another structure of this formula, one from our own calculations in space group Imm2.", "The ground state's bands, in r²SCAN+rVV10, touch or overlap only slightly, and that functional can close a real gap."]}, "run_times": {"this_property": ["Our DFT code, r²SCAN+rVV10 single point, 25 runs (spin-polarised): from 23 s (16 atoms, 196 k-points) to 3.6 min (32 atoms, 98 k-points) on 16 vCPUs (AMD EPYC), summing to 55 min.", "phonopy, phonon spectrum and thermal properties from given force constants (8 atoms): 1 s on 4 vCPUs (Intel Xeon).", "phonopy, phonon density of states from given force constants (8 atoms): 1 s on 4 vCPUs (Intel Xeon).", "Together these used 15 vCPU-hours."]}}